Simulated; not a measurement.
{"material": "amorphous SiO₂/largely crystalline HfO₂ with an oxide layer of 75% Tb and 25% Y", "family": "dipole layers between amorphous silica and largely crystalline hafnia", "design": {"dopant": "Tb", "codopant": "Y", "share": 25}, "added_cations_1e14_per_cm2": {"Tb": 5.44, "Y": 1.81}, "method": "Learned potentials made this structure. NEP89 quenched the two films, and PET-MAD relaxed them, and then, with every mass set to 25 u, melted the middle of the stack at 5000 K, held it at 3200 K for 4.5 ps, cooled it to 1400 K in 9 ps and then to 100 K, and relaxed it. r²SCAN in our DFT code at 500 eV (PAW, Γ point, dipole correction) then relaxed it for up to 12 steps, towards 0.12 eV/Å. Atoms tagged 0 stayed where the potentials put them, and those tagged 2 moved as one body. The undoped stacks' and crystalline oxides' values were calculated beforehand in our DFT code, with the same PAW files. A threshold shift is the vacuum step of a blank, which is the same stack with a layer of HfO₂, less this stack's. The learned potential is poor for open 4f shells, so it melted Y in place of Tb, and only the DFT relaxation tells the two apart. There Tb is trivalent, with its 4f electrons held in the core, so their levels are left out of the gap.", "check_against_measurements": "This method missed its check: for six elements, differences between mean shifts were 0.32 V off, where 0.25 was allowed and predicting no change gives 0.44. That supports a large change's direction, and not its size. The other quantities are unchecked. No measured shift was compared for Tb. Measured with Y alone, in other stacks: −0.14 V for 0.1 nm of its oxide, and −0.22 V for 0.7 nm (Zheng et al., IEEE Transactions on Electron Devices, 2022).", "limits": "There is no silicon channel, gate metal or fixed charge, and the layer was put at the interface by hand. The potentials have no explicit long-range electrostatics. PET-MAD's energies favour large dipoles more than r²SCAN's do, so it probably exaggerates differences between layers. The slab's free faces can set its gap. The melt's height is fixed by an assumed volume for each oxide, which the added thickness mostly repeats.", "note": "This is one small glass. Its step scatters from glass to glass by 0.6 to 1.2 V, depending on the layer, so only the mean of many is a prediction. A state's shares are as our DFT code divides it among the atoms, and another division would give other shares.", "caution": "Some of these results are doubtful; see the notes after them.", "zero_of_the_shifts": "The blank only adds HfO₂ to HfO₂, which should shift nothing, yet its vacuum step lies 0.26 ± 0.05 V from that of the stack with no layer, for an unknown cause. So the zero of these shifts is unsure by about that much, and those from the blank were mostly more negative than the measured ones.", "threshold_shift_of_all_cells_V": {"mean": -0.45, "standard_error": 0.07, "cells": 126, "mean_from_the_stack_with_no_layer": -0.193}, "r2SCAN": {"vacuum_step_hafnia_less_silica_eV": -1.151, "slab_gap_eV": 4.416, "highest_filled_state_shares": {"O": 0.96, "Si": 0.0, "Hf": 0.03, "Y": 0.01, "Tb": 0.01}, "lowest_empty_state_shares": {"O": 0.39, "Si": 0.0, "Hf": 0.6, "Y": 0.0, "Tb": 0.0}, "threshold_shift_V": -1.235, "largest_force_left_eV_per_angstrom": 0.315, "dopants": {"Tb": {"effective_coordination_number": 5.21, "oxygen_bond_angstrom": 2.276, "share_of_its_oxygens_on_Si": 0.46, "share_of_its_oxygens_on_Hf": 0.68}, "Y": {"effective_coordination_number": 5.22, "oxygen_bond_angstrom": 2.3, "share_of_its_oxygens_on_Si": 0.5, "share_of_its_oxygens_on_Hf": 0.58}}, "Si_O_Si_bridges": 40, "oxygens_on_one_Si": 16, "O_O_bonds": 0}, "structure_from_the_learned_potentials": {"cell_angstrom": [10.5, 10.5, 29.0], "elements": "O Si Si Si O O O Si O O O Si Si O Si O Si Si Si O Si O O Si O O O Si Si O O O O O Si O O Si O O Si O O O O Si O O Si O O O O Si O Si O O O Si Si O O Si O O O O O O O O Hf O O Hf O O O O Hf O O Hf Hf O Hf O O O Hf O Hf O O O O O Hf O Hf O O O Hf O O Hf O O Hf Hf O O Hf O O O O Hf Hf O O O O Hf O Hf O O Hf O O O Hf O O O Hf O Hf O O Hf Y O Tb O O O Tb Tb O O O O O Tb Y O Tb O O Tb", "tags": "11100011111001000110111001011001110001011000001100101011000001110010000121212211121221122211111221212111221211112122221122111122221211222222112111111111111111111111", "positions_angstrom": [[1.464, 5.724, 11.714], [2.468, 6.699, 12.639], [6.632, 7.047, 9.044], [1.159, 3.825, 5.846], [6.919, 7.622, 5.862], [6.469, 1.469, 6.083], [10.215, 4.457, 9.928], [0.706, 4.307, 11.275], [1.583, 8.051, 13.068], [6.9, 3.634, 18.188], [4.053, 9.498, 11.128], [8.874, 3.632, 6.171], [10.361, 4.846, 8.347], [3.723, 2.996, 12.434], [3.841, 4.795, 5.65], [1.033, 4.197, 7.433], [7.846, 0.888, 6.76], [8.159, 0.958, 9.913], [3.3, 10.348, 10.007], [4.77, 3.497, 5.251], [6.297, 4.483, 14.535], [9.809, 0.712, 10.077], [0.718, 0.054, 13.579], [8.081, 8.376, 6.745], [1.217, 0.791, 8.083], [7.034, 6.62, 18.171], [1.856, 8.238, 7.263], [4.973, 8.23, 11.492], [0.506, 10.45, 9.277], [8.982, 2.022, 6.465], [10.392, 9.069, 8.715], [2.576, 5.948, 14.048], [5.676, 7.718, 10.162], [3.912, 7.095, 12.034], [2.26, 1.358, 6.98], [3.602, 4.779, 7.249], [3.718, 9.927, 8.473], [8.47, 3.032, 16.231], [2.317, 4.683, 5.057], [7.916, 2.422, 10.503], [3.351, 2.86, 10.905], [7.567, 8.204, 8.305], [1.594, 2.268, 5.831], [10.159, 4.002, 5.22], [4.715, 6.122, 5.328], [6.066, 3.047, 6.134], [6.119, 8.765, 12.53], [7.428, 10.409, 10.928], [0.318, 7.854, 7.739], [0.245, 6.421, 8.513], [1.712, 10.105, 10.293], [8.157, 9.908, 6.204], [1.74, 3.171, 10.803], [4.162, 3.597, 8.191], [5.848, 5.895, 15.291], [6.835, 10.263, 12.46], [7.372, 3.883, 5.61], [3.384, 2.216, 7.792], [7.768, 0.681, 8.346], [3.17, 9.232, 7.097], [5.41, 7.195, 6.338], [4.063, 3.852, 9.786], [7.44, 5.87, 9.763], [1.635, 9.362, 14.146], [5.585, 6.609, 7.853], [2.811, 0.039, 6.204], [3.643, 1.376, 10.326], [9.612, 7.793, 6.618], [8.996, 4.578, 7.494], [4.389, 8.449, 6.406], [5.712, 3.369, 7.706], [8.104, 10.479, 13.516], [4.231, 10.492, 23.514], [1.304, 3.424, 18.389], [5.703, 10.493, 22.129], [2.777, 10.43, 19.78], [2.938, 8.75, 23.886], [8.223, 6.992, 21.935], [6.951, 8.449, 16.376], [7.032, 8.596, 20.258], [3.484, 10.469, 16.571], [8.226, 3.492, 21.936], [9.738, 6.829, 16.939], [4.231, 3.493, 23.517], [6.815, 5.246, 22.42], [5.229, 0.768, 16.066], [0.558, 5.282, 17.994], [5.698, 6.994, 22.127], [0.132, 1.742, 23.937], [0.131, 8.744, 23.939], [5.935, 1.747, 18.318], [7.007, 5.269, 20.364], [5.604, 4.944, 18.876], [7.032, 1.627, 20.134], [2.052, 5.302, 20.206], [2.978, 10.494, 21.928], [5.379, 8.742, 23.942], [1.667, 8.786, 20.343], [9.483, 3.492, 23.517], [1.298, 5.108, 16.152], [1.564, 5.247, 22.415], [1.995, 1.746, 20.314], [9.555, 1.33, 19.23], [1.033, 8.593, 15.513], [1.568, 1.745, 22.414], [0.447, 6.996, 22.124], [9.49, 3.618, 17.358], [6.818, 1.743, 22.422], [7.491, 1.852, 16.773], [4.032, 0.919, 18.452], [5.686, 8.429, 18.386], [7.687, 6.69, 16.021], [5.703, 3.494, 22.13], [9.593, 10.187, 16.808], [1.567, 8.745, 22.412], [0.452, 10.495, 22.123], [0.129, 5.244, 23.939], [5.376, 5.244, 23.943], [3.783, 4.678, 17.907], [2.84, 3.486, 19.678], [9.481, 6.994, 23.516], [8.229, 10.487, 21.936], [4.187, 9.021, 19.775], [9.406, 8.631, 19.191], [4.74, 6.738, 19.259], [8.287, 10.41, 19.742], [2.976, 3.495, 21.933], [9.486, 10.491, 23.516], [8.189, 5.246, 23.89], [8.192, 1.745, 23.891], [8.29, 6.918, 19.805], [2.936, 5.249, 23.886], [1.667, 10.164, 17.98], [5.021, 3.541, 14.939], [6.816, 8.744, 22.42], [2.971, 7.003, 21.93], [0.45, 3.496, 22.124], [2.939, 1.746, 23.885], [4.228, 6.995, 23.515], [5.379, 1.743, 23.942], [0.186, 8.707, 17.538], [6.777, 10.317, 18.317], [8.189, 8.743, 23.893], [2.878, 7.23, 19.794], [0.485, 1.641, 17.185], [3.116, 9.929, 14.52], [7.567, 10.412, 15.793], [5.776, 0.854, 12.928], [1.55, 7.089, 18.246], [2.346, 1.59, 16.016], [0.353, 6.563, 14.838], [3.528, 5.02, 15.784], [4.215, 8.663, 17.132], [9.447, 2.186, 15.199], [8.774, 6.761, 14.436], [10.102, 3.756, 12.339], [7.672, 4.252, 15.504], [4.196, 1.628, 14.029], [7.97, 4.402, 11.211], [4.832, 3.166, 19.605], [9.767, 1.475, 13.153], [9.617, 5.43, 19.494], [6.789, 4.436, 13.026], [8.622, 3.357, 19.626]]}, "structure_after_r2SCAN": {"cell_angstrom": [10.5, 10.5, 29.0], "elements": "O Si Si Si O O O Si O O O Si Si O Si O Si Si Si O Si O O Si O O O Si Si O O O O O Si O O Si O O Si O O O O Si O O Si O O O O Si O Si O O O Si Si O O Si O O O O O O O O Hf O O Hf O O O O Hf O O Hf Hf O Hf O O O Hf O Hf O O O O O Hf O Hf O O O Hf O O Hf O O Hf Hf O O Hf O O O O Hf Hf O O O O Hf O Hf O O Hf O O O Hf O O O Hf O Hf O O Hf Y O Tb O O O Tb Tb O O O O O Tb Y O Tb O O Tb", "tags": "11100011111001000110111001011001110001011000001100101011000001110010000121212211121221122211111221212111221211112122221122111122221211222222112111111111111111111111", "positions_angstrom": [[1.828, 5.366, 11.132], [2.603, 6.356, 12.205], [6.65, 7.039, 9.027], [1.159, 3.825, 5.846], [6.919, 7.622, 5.862], [6.469, 1.469, 6.083], [10.192, 4.322, 9.852], [0.806, 4.1, 11.038], [1.606, 7.655, 12.273], [6.784, 2.91, 17.223], [4.002, 9.355, 11.182], [8.874, 3.632, 6.171], [10.361, 4.846, 8.347], [3.358, 2.888, 12.459], [3.841, 4.795, 5.65], [1.033, 4.197, 7.433], [7.846, 0.888, 6.76], [8.187, 0.952, 9.885], [3.347, 10.263, 10.025], [4.77, 3.497, 5.251], [6.096, 3.667, 14.068], [9.843, 0.649, 10.085], [0.756, -0.389, 13.025], [8.081, 8.376, 6.745], [1.217, 0.791, 8.083], [6.965, 5.923, 17.324], [1.856, 8.238, 7.263], [4.996, 8.089, 11.406], [0.544, 10.425, 9.26], [8.982, 2.022, 6.465], [10.392, 9.069, 8.715], [2.504, 5.611, 13.61], [5.649, 7.837, 9.997], [4.112, 6.808, 11.85], [2.26, 1.358, 6.98], [3.602, 4.779, 7.249], [3.718, 9.927, 8.473], [8.453, 2.352, 15.553], [2.317, 4.683, 5.057], [8.128, 2.312, 10.736], [3.269, 2.741, 10.867], [7.567, 8.204, 8.305], [1.594, 2.268, 5.831], [10.159, 4.002, 5.22], [4.715, 6.122, 5.328], [6.066, 3.047, 6.134], [6.191, 8.595, 12.398], [7.367, 10.243, 10.587], [0.318, 7.854, 7.739], [0.245, 6.421, 8.513], [1.751, 10.113, 10.275], [8.157, 9.908, 6.204], [1.647, 2.802, 10.551], [4.162, 3.597, 8.191], [5.694, 4.972, 15.015], [6.96, 10.051, 12.133], [7.372, 3.883, 5.61], [3.384, 2.216, 7.792], [7.768, 0.681, 8.346], [3.17, 9.232, 7.097], [5.41, 7.195, 6.338], [4.007, 3.759, 9.801], [7.416, 5.893, 9.838], [1.528, 8.785, 13.481], [5.585, 6.609, 7.853], [2.811, 0.039, 6.204], [3.798, 1.244, 10.49], [9.612, 7.793, 6.618], [8.996, 4.578, 7.494], [4.389, 8.449, 6.406], [5.712, 3.369, 7.706], [8.339, 10.081, 13.002], [4.112, 9.722, 22.63], [1.2, 2.648, 17.572], [5.585, 9.723, 21.246], [2.661, 9.658, 18.966], [2.82, 7.98, 23.003], [8.105, 6.222, 21.051], [6.796, 7.685, 15.491], [6.91, 7.853, 19.403], [3.422, 9.75, 15.891], [8.108, 2.722, 21.052], [9.554, 6.136, 15.992], [4.112, 2.723, 22.633], [6.696, 4.476, 21.537], [5.192, 0.068, 15.455], [0.449, 4.48, 17.225], [5.58, 6.224, 21.243], [0.013, 0.972, 23.054], [0.013, 7.974, 23.056], [5.829, 1.016, 17.408], [6.845, 4.482, 19.438], [5.471, 4.247, 17.818], [6.923, 0.87, 19.26], [1.916, 4.54, 19.33], [2.859, 9.724, 21.045], [5.26, 7.972, 23.059], [1.538, 8.003, 19.452], [9.364, 2.722, 22.634], [0.975, 4.224, 15.3], [1.446, 4.477, 21.532], [1.882, 0.984, 19.447], [9.474, 0.607, 18.423], [0.813, 7.896, 14.679], [1.45, 0.975, 21.53], [0.328, 6.226, 21.241], [9.342, 3.07, 16.697], [6.7, 0.973, 21.539], [7.594, 1.086, 16.076], [3.952, 0.175, 17.745], [5.598, 7.69, 17.591], [7.55, 5.964, 15.217], [5.584, 2.724, 21.246], [9.488, 9.458, 16.08], [1.449, 7.975, 21.529], [0.333, 9.725, 21.24], [0.011, 4.474, 23.056], [5.258, 4.474, 23.059], [3.519, 3.99, 17.078], [2.764, 2.732, 18.827], [9.362, 6.224, 22.633], [8.11, 9.717, 21.053], [4.064, 8.237, 18.965], [9.285, 7.856, 18.344], [4.644, 5.99, 18.391], [8.209, 9.678, 18.865], [2.857, 2.725, 21.049], [9.367, 9.721, 22.632], [8.071, 4.476, 23.007], [8.073, 0.975, 23.008], [8.181, 6.171, 18.963], [2.817, 4.479, 23.002], [1.593, 9.432, 17.104], [4.998, 2.596, 14.556], [6.698, 7.974, 21.536], [2.853, 6.233, 21.047], [0.332, 2.726, 21.241], [2.821, 0.976, 23.002], [4.109, 6.225, 22.631], [5.261, 0.973, 23.059], [0.086, 7.937, 16.697], [6.704, 9.551, 17.456], [8.071, 7.973, 23.009], [2.768, 6.454, 18.897], [0.437, 0.894, 16.42], [3.036, 9.243, 13.914], [7.488, 9.674, 15.085], [6.021, 0.684, 12.711], [1.41, 6.333, 17.354], [2.42, 1.049, 15.294], [0.147, 5.714, 13.991], [3.129, 3.882, 14.915], [4.119, 7.961, 16.356], [9.624, 1.645, 14.641], [8.455, 5.824, 13.42], [10.366, 3.866, 12.324], [7.652, 3.411, 14.627], [4.044, 0.921, 13.423], [7.964, 4.509, 11.42], [4.751, 2.487, 18.651], [9.903, 1.135, 12.564], [9.538, 4.732, 18.715], [6.258, 3.981, 12.519], [8.441, 2.644, 18.796]]}, "notes_on_the_results": {"known_limit": "Where our DFT code holds a lanthanide's 4f shell in the core, it uses pslibrary's PAW files with an added f projector. That projector was set by agreement with VASP, so a repeat in VASP isn't wholly independent. "}, "run_times": ["melt and quench of 2 cells with the learned potential PET-MAD, 64 runs (164 atoms): 2,499 to 4,549 s each on 4 vCPUs (AMD EPYC, Intel Xeon).", "r²SCAN relaxation in our DFT code, 127 runs (164 atoms): 147 to 1,082 s each on 16 vCPUs (AMD EPYC, Intel Xeon).", "HSE06 single point in our DFT code, 4 runs (164 atoms): 562 to 1,181 s each on 16 vCPUs (AMD EPYC, Intel Xeon)."]}